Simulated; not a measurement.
{"formula": "RbBi2Br7", "space_group": "P-1", "property": "refractive index and optical absorption", "method": {"name": "r²SCAN+rVV10 by independent particles, moved to HSE06's gap, without excitons, local fields, phonons or spin–orbit coupling", "program": "dft", "known_error": "In our tests on 54 crystals with direct gaps over 1.2 eV, it missed the refractive index measured below the gap by 3% on average, while Abbe numbers were about a quarter too high, and absorption near the edge was often only half the measured."}, "notes": ["If p, d or f levels of Bi form a band edge, spin–orbit coupling mixes them, which can brighten a weak or forbidden transition, though not one that parity forbids.", "The onsets share the error of HSE06's gap. In our tests on 56 compounds of Tl, Pb or Bi, HSE06 without spin–orbit coupling missed the measured gap by 0.5 eV on average, and was usually too wide.", "The remaining notes are on the crystal's structure and ground state.", "Without spin–orbit coupling, the gap in r²SCAN+rVV10 of a compound of Pb, Bi or Po can be far wider than the real one, as it is in PbTe and Bi₂Te₃.", "With spin–orbit coupling a gap in r²SCAN+rVV10 is usually too narrow, so it needn't be nearer the real one than the gap without."], "caution": "Some of these results are doubtful; see the notes after them.", "structure": {"cell": {"a": 7.459, "b": 9.521, "c": 10.451, "alpha": 75.66, "beta": 84.46, "gamma": 76.63}, "sites": [["Rb", "2i", 0.1072, 0.1397, 0.1963], ["Bi", "2i", 0.1897, 0.292, 0.5663], ["Bi", "2i", 0.3715, 0.643, 0.1224], ["Br", "2i", -0.0057, 0.7809, 0.1599], ["Br", "2i", 0.135, 0.6244, 0.5713], ["Br", "2i", 0.2263, 0.0092, 0.5561], ["Br", "2i", 0.2481, 0.4881, 0.947], ["Br", "2i", 0.382, 0.876, 0.9208], ["Br", "2i", 0.3872, 0.3417, 0.328], ["Br", "2i", 0.4541, 0.7987, 0.2986]], "relaxed_in": "r²SCAN+rVV10", "starting_structure": "a calculated one from the Materials Project"}, "values": {"refractive_index_at_long_wavelengths": 2.16, "electronic_permittivity": 4.66, "refractive_index_at_589_nm": 2.28, "refractive_index_at_589_nm_by_polarisation": {"at 20° from a": 2.26, "at 22° from c": 2.28, "at 29° from b": 2.3}, "birefringence_at_long_wavelengths": 0.037, "birefringence_at_589_nm": 0.041, "abbe_number": 13, "onset_of_direct_absorption_at_1_per_μm_eV": 3.77, "onset_above_band_gap_eV": 0.07, "onset_of_direct_absorption_at_10_per_μm_eV": 3.84, "direct_absorption_at_589_nm_per_μm": 0, "efficiency_of_an_ideal_solar_cell_0.5_μm_thick_by_direct_absorption_percent": 0.4}, "ground_state": {"method": "r²SCAN+rVV10", "program": "dft", "energy_above_hull_meV_per_atom": 6, "magnetic_order": "none"}, "notes_on_the_results": {"notes": ["Every transition is moved up by 0.51 eV, which makes the least direct gap 3.74 eV, as in HSE06. The band gap in HSE06 is 3.70 eV, and without phonons nothing is absorbed between the two.", "The transition across r²SCAN+rVV10's least direct gap, at Γ, is forbidden or nearly so: its Kane energy 2|p|²/m is under 0.01 eV. The first transition at that point whose mean Kane energy is 1 eV or more lies 0.19 eV higher. But absorption is strong just above that gap, so the transition across the least direct gap doesn't describe the edge.", "The polarisations' onsets lie close together: their spread, from where one reaches 1 per μm to where all do, is 0.04 eV.", "Up to 11 eV, the mean ε₂, smoothed, has a peak of 9.7 at 5.2 eV.", "Spin–orbit coupling, which is left out, narrows the least direct gap by 0.86 eV, and may move the onsets by as much. A solar cell's efficiency could be far from this one."]}, "run_times": {"this_property": ["HSE06 single point with band energies (20 atoms, 8 k-points, bands at 7 k-points): 36 s on 32 vCPUs (AMD EPYC).", "r²SCAN+rVV10 single point with independent-particle optics, 2 runs (20 atoms, 30 k-points): 34 s (1 k-point for the optics, 48 empty bands) and 6.4 min (119 empty bands) on 16 vCPUs (AMD EPYC).", "Together these used 2.2 vCPU-hours."]}}